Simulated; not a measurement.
{"formula": "SiO2", "space_group": "P3_221", "property": "a dopant's or impurity's charge states, levels and formation energy", "of": {"defect": "interstitial F"}, "series": ["Guests between the atoms in SiO2 (P3_221)", "F between the atoms in different crystals"], "results": {"r²SCAN": {"method": {"name": "r²SCAN supercell at one k-point, searched from several starting structures in PBEsol, corrected for its size, and set against HSE06's band edges, with the energies of the states that are stable or nearly so from a larger supercell of 162 atoms", "program": "VASP 6.6.1 for the supercells and the alignment of the band edges, and our DFT code for the host's permittivities, gap in HSE06 and competing phases, with our own scripts for the search, the relaxations and the size correction", "known_error": "As it's run here, against 10 measured levels of interstitials (all in Si or Ge), this method was 0.08 eV off on average, or 7% of the gap (18% at worst), where guessing mid-gap is 27% off. Any that it didn't find in the gap (2) count as at its edge. That passed our mark. The tests of the method as it's run here weren't blind: the calculation, and our rules for which values count, were refined after results on those cases had been seen, though nothing was fitted to them. Formation energies were checked only for 8 interstitial 3d metals in Si, and were 0.43 eV (16%) from measured ones on average, and mostly too low.", "formation_energies": "They are VASP's, all lowered by 0.06 eV, which is our DFT code's difference from it on single points at a charge of −1, each with its own elements. That is because VASP's PAW files here are lighter."}, "values": {"host_band_gap_in_HSE06_eV": 7.79, "stable_charges": [1, 0, -1], "transition_levels": [{"charges": "+1/0", "above_valence_band_eV": 1.29, "below_conduction_band_eV": 6.5}, {"charges": "0/-1", "above_valence_band_eV": 2.16, "below_conduction_band_eV": 5.63}], "formation_energy_with_fermi_level_at_valence_band_top_eV": {"+1": 1.97, "0": 3.26, "-1": 5.42}, "formation_energy_with_fermi_level_in_mid_gap_eV": 1.53, "growth_for_these_energies": {"favours_the_defect": "most", "chemical_potentials_from_elements_at_0_K_eV": {"F": -2.55}, "in_equilibrium_with": ["O₂ gas at 1000 K and 1 bar", "solid SiOF₂ from our own calculations"]}, "unpaired_electrons": {"+1": 0, "0": 1, "-1": 0}, "capture_of_a_carrier": {"charge_before": 0, "captures": "electron", "zero_phonon_line_eV": 5.63, "relaxation_energy_eV": 0.99, "mean_phonon_energy_meV": 106, "huang_rhys_factor": null, "classical_barrier_to_nonradiative_capture_eV": 5.42, "emission_peak_if_radiative_eV": 4.64, "emission_width_at_300_K_eV": 0.78}}, "bader_charges": {"method": "Bader's partition of r²SCAN's density in our DFT code, on VASP's structures and spins, in units of e. They are usually much smaller than formal charges.", "by_the_cell's_charge": {"+1": {"guest": -0.9, "nearest_neighbours": [{"element": "Si", "count": 2, "mean_charge": 3.36, "in_the_perfect_crystal": 3.37}]}, "0": {"guest": -0.83, "nearest_neighbours": [{"element": "Si", "count": 1, "mean_charge": 3.39, "in_the_perfect_crystal": 3.37}]}, "−1": {"guest": -0.89, "nearest_neighbours": [{"element": "Si", "count": 1, "mean_charge": 3.38, "in_the_perfect_crystal": 3.37}]}}}, "second_code": {"method": "Our DFT code repeated the stable states in r²SCAN as single points on VASP's structures and spins, with its own PAW files and its own energies of the elements. It then searched each for a lower electronic state, with the spin free and the atoms held. The structures, the band edges, any change in a larger supercell and any hydrogen-like estimate are taken from the first calculation, so those aren't checked.", "levels_above_valence_band": {"(+1/0)": {"VASP_eV": 1.29, "dft_eV": 1.35, "difference_as_percent_of_the_gap": 0.7}, "(0/−1)": {"VASP_eV": 2.16, "dft_eV": 2.17, "difference_as_percent_of_the_gap": 0.1}}, "formation_energy_from_the_elements_in_mid_gap": {"VASP_eV": -0.97, "dft_eV": -1.03, "difference_as_percent": -6.1}, "search_by_charge": {"+1": "It found no state more than 0.05 eV lower.", "0": "It found no state more than 0.05 eV lower.", "−1": "It found no state more than 0.05 eV lower."}}, "g0w0": {"method": "Our DFT code ran G₀W₀ from r²SCAN, without spin–orbit coupling, on the host's own cell, with a k-mesh of 3×3×3, and on the defect's closed shells, with the supercell's 72 sites and one k-point. A closed shell's quasiparticle gives the level with the atoms held, and our own code corrects that for the cell's size, taking its charge as a point. VASP's energy of the relaxation that follows is added where an electron leaves, and subtracted where one arrives. A level that takes several electrons at once is the mean of its steps. These levels weren't converged in the cell's size or checked against measurements, and a d or f level can depend strongly on the functional from which G₀W₀ starts.", "host's_gap_eV": 9.7, "levels": {"(+1/0)": {"r²SCAN's_level_as_percent_of_HSE06's_gap": 17, "G₀W₀'s_level_above_its_valence_band_eV": 2.51, "as_percent_of_its_gap": 26, "steps": [{"from_charge": 1, "to_charge": 0, "G₀W₀'s_level_with_the_atoms_held_eV": 7.65, "r²SCAN's_relaxation_energy_eV": 5.14, "doubt": "The guest has a host atom's site at a charge of +1 but not at 0, so this relaxation energy includes that rearrangement."}]}, "(0/−1)": {"r²SCAN's_level_as_percent_of_HSE06's_gap": 28, "G₀W₀'s_level_above_its_valence_band_eV": 2.5, "as_percent_of_its_gap": 26, "steps": [{"from_charge": -1, "to_charge": 0, "G₀W₀'s_level_with_the_atoms_held_eV": 1.75, "r²SCAN's_relaxation_energy_eV": 0.75}]}}}}, "HSE06": {"method": {"name": "HSE06 supercell at one k-point, with the atoms relaxed from where r²SCAN left them after a search in PBEsol, and also from where the other hybrid did, and corrected for its size, with r²SCAN's changes of energy in a larger supercell of 162 atoms", "program": "Our DFT code, after the semilocal runs in VASP 6.6.1, with our own scripts for the search, the relaxations and the size correction", "known_error": "As it's run here, against 9 measured levels of interstitials (all in Si or Ge), this method was 0.13 eV off on average, or 12% of the gap (28% at worst), where guessing mid-gap is 26% off. Any that it didn't find in the gap (2) count as at its edge. That missed our pass mark, since it lacked over a fifth of the levels. It gave no value for 1 more. The tests of the method as it's run here weren't blind: the calculation, and our rules for which values count, were refined after results on those cases had been seen, though nothing was fitted to them."}, "values": {"host_band_gap_eV": 7.82, "stable_charges": [1, 0, -1], "transition_levels": [{"charges": "+1/0", "above_valence_band_eV": 1.47, "below_conduction_band_eV": 6.35}, {"charges": "0/-1", "above_valence_band_eV": 2.06, "below_conduction_band_eV": 5.76}], "capture_of_a_carrier": {"charge_before": 0, "captures": "electron", "zero_phonon_line_eV": 5.76, "relaxation_energy_eV": 1.98, "mean_phonon_energy_meV": 82, "huang_rhys_factor": null, "classical_barrier_to_nonradiative_capture_eV": 1.8, "emission_peak_if_radiative_eV": 3.78, "emission_width_at_300_K_eV": 0.99}}}, "DD-RSH-CAM": {"method": {"name": "DD-RSH-CAM supercell at one k-point, with the atoms relaxed from where r²SCAN left them after a search in PBEsol, and also from where the other hybrid did, and corrected for its size, with r²SCAN's changes of energy in a larger supercell of 162 atoms", "program": "Our DFT code, after the semilocal runs in VASP 6.6.1, with our own scripts for the search, the relaxations and the size correction", "known_error": "As it's run here, against 9 measured levels of interstitials (all in Si or Ge), this method was 0.23 eV off on average, or 20% of the gap (54% at worst), and mostly too high, where guessing mid-gap is 26% off. Any that it didn't find in the gap (2) count as at its edge. That missed our pass mark, since it lacked over a fifth of the levels. It gave no value for 1 more. The tests of the method as it's run here weren't blind: the calculation, and our rules for which values count, were refined after results on those cases had been seen, though nothing was fitted to them."}, "values": {"host_band_gap_eV": 10.96, "stable_charges": [1, 0, -1], "transition_levels": [{"charges": "+1/0", "above_valence_band_eV": 2.99, "below_conduction_band_eV": 7.97}, {"charges": "0/-1", "above_valence_band_eV": 4.44, "below_conduction_band_eV": 6.52}], "capture_of_a_carrier": {"charge_before": 0, "captures": "electron", "zero_phonon_line_eV": 6.52, "relaxation_energy_eV": 2.52, "mean_phonon_energy_meV": 75, "huang_rhys_factor": null, "classical_barrier_to_nonradiative_capture_eV": 1.58, "emission_peak_if_radiative_eV": 4.0, "emission_width_at_300_K_eV": 1.08}}}}, "agreement": "The functionals r²SCAN, HSE06 and DD-RSH-CAM agree that this defect can turn positive (a donor level) or negative (an acceptor level), and that it is stable at a charge of +1, 0 and −1. A level counts here however deep it is, and needn't dope the crystal. Of the levels that can be compared, (0/−1) differs most: r²SCAN, HSE06 and DD-RSH-CAM put it 28%, 26% and 41% of the way up their gaps, and differ by 15% of the gap. These results aren't independent: the hybrids start from r²SCAN's structures and spins, or from each other's, and try no other charge, and r²SCAN takes HSE06's band edges.", "formation_energy_from_the_elements_in_mid_gap": {"about": "The guest comes from its element at 0 K, and any atom that it replaces returns to its own, so no compound limits their chemical potentials. The Fermi level is in the middle of HSE06's gap, and each method has its own lowest charge there. The elements have r²SCAN's structures and magnetic orders in each method, but for weak moments and moves worth under 0.05 eV, and any change that r²SCAN found in a larger supercell is added in each. Unless it's noted otherwise, the r²SCAN and rev-vdW-DF2 values are VASP's, shifted by our DFT code's difference from it on single points in r²SCAN. The HSE06 value comes from the same code and supercells as its levels, with no dispersion forces. The rev-vdW-DF2 value comes from single points in VASP on r²SCAN's structures and spins, at each charge within 0.5 eV of the lowest in r²SCAN. HSE06's and rev-vdW-DF2's formation energies haven't been checked against measurements.", "r²SCAN": {"program": "VASP, shifted towards our DFT code", "charge": -1, "energy_eV": -1.03}, "HSE06": {"program": "our DFT code", "charge": -1, "energy_eV": -0.85, "by_charge_with_fermi_level_at_valence_band_top_eV": {"+1": -0.47, "0": 1.0, "−1": 3.06}}, "rev-vdW-DF2": {"program": "VASP, shifted towards our DFT code", "charge": -1, "energy_eV": -1.08}, "agreement": {"on_the_sign": "they agree", "spread_eV": 0.23, "spread_as_percent_of_the_mean_size": 23}}, "explaining_quantities": {"about": "These are for the first supercell, and the charges that came out stable, except those whose energy is only an estimate. Each functional relaxes from the last one's structure, and stops once it's predicted to gain under 8 meV more (16 in r²SCAN, after its first step), so distances may be a few hundredths of an Å off its own minimum, or still the last one's. One k-point can split bonds that should be equal, by as much as 6% for a soft centre in a narrow gap, and so a splitting of that size doesn't show a real distortion. A guest's move off its site may be false too. Orbitals are Kohn–Sham ones at the supercell's one k-point, which misses the band edges, and count from that functional's own valence-band top with no correction for the cell's charge, so they aren't transition levels. The nearest atoms needn't all be bonded.", "host_band_edges_on_r²SCAN's_structure_with_the_mean_potentials_aligned": {"r²SCAN": {"valence_band_top_eV": 0.0, "conduction_band_bottom_eV": 6.6}, "HSE06": {"valence_band_top_eV": -0.89, "conduction_band_bottom_eV": 6.9}}, "host_static_permittivity_in_r²SCAN_principal_values": [4.4, 4.4, 4.6], "r²SCAN": {"moments_and_shares": "within VASP's atomic spheres", "by_charge": {"+1": {"nearest_atoms_Å": {"Si": [1.7, 1.82], "O": [2.38, 2.49]}, "largest_move_of_a_host_atom_Å": 2.0, "the_cell's_moment_μB": 0, "highest_filled_orbital": {"eV": -0.03, "percent_on_the_guest": 0}, "lowest_empty_orbital": {"eV": 4.31, "percent_on_the_guest": 1}}, "0": {"nearest_atoms_Å": {"Si": [1.68], "O": [2.26, 2.35, 2.5]}, "largest_move_of_a_host_atom_Å": 0.63, "the_cell's_moment_μB": 1, "moment_on_the_guest_μB": 0.07, "highest_filled_orbital": {"eV": 0.07, "percent_on_the_guest": 3}, "lowest_empty_orbital": {"eV": 0.77, "percent_on_the_guest": 8}}, "-1": {"nearest_atoms_Å": {"Si": [1.73], "O": [2.29, 2.31, 2.41]}, "largest_move_of_a_host_atom_Å": 0.42, "the_cell's_moment_μB": 0, "highest_filled_orbital": {"eV": 1.03, "percent_on_the_guest": 16}, "lowest_empty_orbital": {"eV": 7.23, "percent_on_the_guest": 0}}}}, "HSE06": {"moments_and_shares": "Hirshfeld's and Voronoi's, in our DFT code", "by_charge": {"+1": {"nearest_atoms_Å": {"Si": [1.68, 1.81], "O": [2.38, 2.48]}, "largest_move_of_a_host_atom_Å": 1.97, "the_cell's_moment_μB": 0, "highest_filled_orbital": {"eV": -0.05, "percent_on_the_guest": 0}, "lowest_empty_orbital": {"eV": 6.76, "percent_on_the_guest": 2}}, "0": {"nearest_atoms_Å": {"Si": [1.61], "O": [2.41, 2.44, 2.48]}, "largest_move_of_a_host_atom_Å": 0.76, "the_cell's_moment_μB": 1, "moment_on_the_guest_μB": 0.0, "highest_filled_orbital": {"eV": 0.06, "percent_on_the_guest": 0}, "lowest_empty_orbital": {"eV": 3.1, "percent_on_the_guest": 0}}, "-1": {"nearest_atoms_Å": {"Si": [1.72], "O": [2.3, 2.32, 2.41]}, "largest_move_of_a_host_atom_Å": 0.41, "the_cell's_moment_μB": 0, "highest_filled_orbital": {"eV": 0.98, "percent_on_the_guest": 8}, "lowest_empty_orbital": {"eV": 8.44, "percent_on_the_guest": 1}}}}, "DD-RSH-CAM": {"moments_and_shares": "Hirshfeld's and Voronoi's, in our DFT code", "by_charge": {"+1": {"nearest_atoms_Å": {"Si": [1.65, 1.78], "O": [2.35, 2.44]}, "largest_move_of_a_host_atom_Å": 1.96, "the_cell's_moment_μB": 0, "highest_filled_orbital": {"eV": -0.05, "percent_on_the_guest": 0}, "lowest_empty_orbital": {"eV": 11.22, "percent_on_the_guest": 6}}, "0": {"nearest_atoms_Å": {"Si": [1.56], "O": [2.44, 2.45, 2.46]}, "largest_move_of_a_host_atom_Å": 0.7, "the_cell's_moment_μB": 1, "moment_on_the_guest_μB": 0.0, "highest_filled_orbital": {"eV": 0.06, "percent_on_the_guest": 0}, "lowest_empty_orbital": {"eV": 7.93, "percent_on_the_guest": 0}}, "-1": {"nearest_atoms_Å": {"Si": [1.69], "O": [2.27, 2.28, 2.35]}, "largest_move_of_a_host_atom_Å": 0.36, "the_cell's_moment_μB": 0, "highest_filled_orbital": {"eV": 1.0, "percent_on_the_guest": 5}, "lowest_empty_orbital": {"eV": 11.59, "percent_on_the_guest": 0}}}}}, "structure": {"host": {"relaxed_in": "r²SCAN", "relaxed_by": "our DFT code", "cell": {"a": 4.92, "c": 5.416}, "sites": [["Si", "3a", 0.4689, 0, "2/3"], ["O", "6c", 0.1439, 0.7308, 0.5489]], "starting_structure": "a measured one from the Crystallography Open Database"}, "defect_in_r²SCAN": {"supercell_vectors_Å": [[-4.92, -8.521, 0.0], [-9.839, 0.0, 0.0], [0.0, 0.0, -10.832]], "the_16_nearest_atoms_from_the_guest_by_charge_Å": {"+1": [["Si", 0.85, 1.38, 0.52], ["Si", -0.3, -0.99, -1.5], ["O", -1.09, 0.34, -2.09], ["O", 1.74, 0.71, 1.64], ["O", -0.95, -2.23, -0.77], ["O", 1.61, 1.88, -0.78], ["O", -0.28, 2.37, 1.04], ["O", 1.18, -1.21, -2.03], ["O", 2.19, -1.8, 0.98], ["O", -1.3, -0.54, 2.75], ["Si", 2.18, -0.75, 2.21], ["O", -1.29, -0.83, -3.05], ["Si", -1.85, -2.97, 0.38], ["O", -2.81, -1.86, 1.04], ["Si", -2.8, -0.73, 2.2], ["O", -3.32, 0.65, 1.54]], "0": [["Si", 0.08, 1.52, -0.71], ["O", -1.14, 1.91, 0.35], ["O", 0.16, 0.8, -2.2], ["O", 1.51, 2.0, -0.1], ["O", -1.06, -2.41, -0.2], ["O", 0.04, -1.63, 2.16], ["O", 2.04, 0.12, 1.78], ["O", 1.98, -1.14, -1.64], ["Si", -0.01, -2.73, 0.98], ["Si", 0.99, -0.48, -2.74], ["Si", 0.95, -0.46, 2.82], ["Si", 2.5, 1.49, 1.06], ["O", 1.45, -2.89, 0.32], ["Si", -2.62, 1.78, 1.01], ["O", -2.96, 0.31, 1.58], ["O", -0.39, 3.04, -1.47]], "-1": [["Si", -0.35, 1.58, -0.62], ["O", -1.55, 1.6, 0.51], ["O", -0.29, 0.86, -2.13], ["O", 1.06, 2.16, 0.01], ["O", 1.69, 0.29, 1.94], ["O", 1.66, -1.07, -1.71], ["O", -0.35, -1.47, 2.23], ["O", -1.54, -2.21, -0.09], ["Si", 0.56, -0.38, -2.67], ["Si", -0.43, -2.55, 1.03], ["Si", 2.07, 1.63, 1.14], ["O", 1.0, -2.74, 0.31], ["Si", 0.57, -0.34, 2.91], ["Si", 2.06, -2.36, -0.84], ["O", -0.84, 3.08, -1.32], ["O", -0.46, -1.54, -3.17]]}}}, "notes": {"on all the methods": ["Charges from +3 to −1 were calculated, in a supercell of 72 atoms whose images lie 9.8 Å apart. There, at one mean-value k-point, away from Γ, VASP relaxed 66 defect structures with PBEsol, and then, with r²SCAN, the best at each charge that the defect held. A relaxation stops, often at its first step in the second functional, once it is predicted to gain under 4 meV more in the first or 8 meV in the second (16 after its first step), and that gain is counted. One that runs out of steps may have up to 50 meV left. The size correction (after Kumagai and Oba) uses a static permittivity of 4.4 to 4.6 by axis. Of the structures in PBEsol, 36 began from random places, at charges of +1, 0 and −1. Where PBEsol left other forms near the best there, the lowest few were relaxed in r²SCAN too. Last, five in PBEsol began from the best structure of a nearby charge. That stage found no clearly lower state that is counted.", "Only its likeliest places and some random ones were calculated, so a lower one may have been missed.", "A guest that takes a host atom's site, and leaves that atom between the others, can count as this defect too, but the search often misses such forms. The values aren't compared with those of the two as separate defects, which may cost less.", "At a charge of +1 it has in effect taken one O's site in the first supercell, so the atom without a site is the host's.", "Only the nearest neighbours are listed, so longer bonds may be left out.", "Every value leaves out spin–orbit coupling, which in r²SCAN hardly changes the host's gap.", "The host was relaxed with its symmetry kept. On a coarser k-mesh that both codes took, VASP's gap with the supercell's PAW files differs from our DFT code's in HSE06 by −0.005 eV (−0.1%), and in DD-RSH-CAM by −0.001 eV (+0.0%).", "DD-RSH-CAM's share of exact exchange comes from the electronic permittivity in r²SCAN, and wasn't made self-consistent. Fitted to the screening in the random-phase approximation on r²SCAN's bands, its inverse range is 1.42 Å⁻¹.", "The search can still miss a lower structure. In 91 settled defects of a random sample, twelve further random starting structures at each charge that they held lowered the least energy at some Fermi level by over 0.1 eV in 11, in r²SCAN's first supercell. The median of those falls was 0.4 eV (17% of the gap), and the largest 1.9 eV. Counting unstable charges too, 27 of 424 states fell by over 0.1 eV. This record's values include no such further random structures.", "To scale any error here, 0.1 eV is 1.3% of this crystal's gap in HSE06. The tests and other runs of ours that the methods' notes cite mostly used earlier builds of the programs."], "on r²SCAN": ["Aligned by the mean electrostatic potential, HSE06's valence-band top lies 0.89 eV below r²SCAN's, and its conduction-band bottom 0.30 eV above r²SCAN's, whose gap is 6.60 eV with the supercell's settings. Unless it is said below, a deep level stays put while those edges move, so its depth changes by that edge's shift.", "With r²SCAN, VASP also relaxed the states that are stable or nearly so in a larger supercell, of 162 atoms whose images lie 13.8 Å apart, and corrected them likewise. That changed their energies by −0.05 eV at +1, −0.04 eV at 0 and −0.04 eV at −1. The results include those changes, while the structures and the relaxation that follows a capture are the first cell's. Any other charge takes the change of the nearest one that was repeated. Counting from the valence-band top, the first cell alone gave (+1/0) at 1.29 eV; (0/−1) at 2.16 eV.", "At a charge of −1, it has 1 Si at 1.73 Å. At a charge of 0, with one unpaired electron and 72% of the atoms' spin on two O, it has 1 Si at 1.68 Å. At a charge of +1, it has 2 Si at 1.70 to 1.82 Å, and one O atom has moved 2.0 Å away from it, and two O have formed a bond of 1.53 Å.", "From its element at 0 K, whatever else that would form, it costs 2.55 eV less.", "At a charge of 0 the defect can capture an electron from the conduction-band bottom, which frees 5.63 eV. The atoms then move, by 3.9 amu^½ Å in mass-weighted distance, and give 0.99 eV to phonons, so the emission peaks at 4.64 eV. Of that relaxation, 0.36 eV is the correction for the cell's size, mostly for the ions' polarisation beyond it. The motion and its forces are only those within the cell. By the forces that set off that motion, the phonons' mean energy is 106 meV. That makes the band 0.76 eV wide at half its height in the cold, and 0.78 eV at 300 K. The two states' parabolas cross 5.4 eV up, which is the classical barrier to capture without light. Any error in HSE06's gap passes into these energies. Stiff modes rule the phonons' mean energy, and far softer ones the atoms' motion, so that Huang–Rhys factor can't be trusted. In our tests of an earlier version of this method in GaN, emission peaks were 0.15 to 0.9 eV too low, or 4 to 26% of its gap.", "F₂ and O₂ are taken as no richer than at 1000 K and 1 bar, and all else is at 0 K. With the Fermi level less than 2.37 eV below the conduction-band bottom its energy is below zero, so it would form until it had pushed the Fermi level back.", "HSE06 often makes so wide a gap too narrow, by a few tenths of an eV or, in the widest, by over 2 eV, so levels may lie further from one edge or both than is given, and one just inside the true gap may be missed. The edges' error also passes into the formation energies of charged states, and of those with a shallow or localised carrier.", "The chemical potentials rest on energies at 0 K in r²SCAN, by our DFT code, of the elements, the host and any competing phases, each relaxed within its symmetry and searched for lower magnetic states in small cells. Those phases were picked from lists of known and predicted crystals by earlier calculations and learned potentials' estimates, so one may have been missed. Unmeasured cells that seem to be only the host with a little of the guest weren't counted.", "The potentials depend on a compound of which our lists have no measured structure. If it isn't really so stable, the defect would usually cost less.", "Between the charges +1 and 0 this F's Bader charge changes by only 0.07 e, so the carriers that make that difference probably lie mostly on the host's atoms.", "Between the charges 0 and −1 this F's Bader charge changes by only 0.06 e, so the carriers that make that difference probably lie mostly on the host's atoms."], "on HSE06": ["Our DFT code then relaxed the perfect cell and four of the defect's structures in HSE06, on the same lattice. The perfect cell's atoms moved by up to 0.02 Å, which gained 0.04 eV, and the defect's structures were given the same moves beforehand. The valence-band top and the gap of 7.82 eV are HSE06's by our DFT code for the crystal's own cell, whose atoms were relaxed likewise, but on a k-mesh and with its symmetry kept. That widened the gap by 0.03 eV.", "At each structure's end our DFT code searched for a lower electronic state, with the net spin free. The atoms were held in that search, so it can miss a state that is lower only once they have moved. For the states that count it found none more than 0.03 eV lower.", "At a charge of 0 the defect was also relaxed from the structure and spin that it has in DD-RSH-CAM, which gave no clearly lower state that it holds tightly.", "With r²SCAN, VASP also relaxed the states that are stable or nearly so in a larger supercell, of 162 atoms whose images lie 13.8 Å apart, and corrected them likewise. That changed their energies by −0.05 eV at +1, −0.04 eV at 0 and −0.04 eV at −1. HSE06 wasn't run in that cell, and its energies at those charges are given the same changes. Any other charge takes the change of the nearest one that was repeated.", "As the Fermi level rises through the gap, the defect's charge goes from +1 to 0, then −1. (+1/0) lies 1.47 eV above the valence-band top and 6.35 eV below the conduction-band bottom. (0/−1) lies 2.06 eV above the valence-band top and 5.76 eV below the conduction-band bottom.", "Counting from the valence-band top, the study from r²SCAN's energies, in HSE06's gap of 7.79 eV on r²SCAN's structure, has (+1/0) at 1.29 eV; (0/−1) at 2.16 eV.", "At a charge of −1, it has 1 Si at 1.72 Å. At a charge of 0, with one unpaired electron and 79% of the atoms' spin on one O, it has 1 Si at 1.61 Å, and one O atom has moved 0.8 Å away from it. At a charge of +1, it has 2 Si at 1.68 to 1.81 Å, and one O atom has moved 2.0 Å away from it, and two O have formed a bond of 1.48 Å.", "The defect's own relaxation in HSE06 gained 0.05 eV at +1, 0.23 eV at 0 and 0.01 eV at −1.", "At a charge of 0 the defect can capture an electron from the conduction-band bottom, which frees 5.76 eV. The atoms then move, by 5.8 amu^½ Å in mass-weighted distance, and give 1.98 eV to phonons, so the emission peaks at 3.78 eV. Of that relaxation, 0.28 eV is the correction for the cell's size, mostly for the ions' polarisation beyond it. The motion and its forces are only those within the cell. By the forces that set off that motion, the phonons' mean energy is 82 meV. That makes the band 0.95 eV wide at half its height in the cold, and 0.99 eV at 300 K. The two states' parabolas cross 1.8 eV up, which is the classical barrier to capture without light. Any error in HSE06's gap passes into these energies. Stiff modes rule the phonons' mean energy, and far softer ones the atoms' motion, so that Huang–Rhys factor can't be trusted. This hybrid's light, as it's calculated here, wasn't checked against measurement.", "HSE06 often makes so wide a gap too narrow, by a few tenths of an eV or, in the widest, by over 2 eV, so levels may lie further from one edge or both than is given, and one just inside the true gap may be missed.", "The search can miss holes that are trapped on separate anions, and the hybrid was given a further start for them only where its notes say so, on one choice of atoms. So a state with several holes may lie lower than any here, by some tenths of an eV or more, which would move or add levels on the valence band's side."], "on DD-RSH-CAM": ["Our DFT code then relaxed the perfect cell and four of the defect's structures in DD-RSH-CAM, on the same lattice. The perfect cell's atoms moved by up to 0.10 Å, which gained 1.10 eV, and the defect's structures were given the same moves beforehand. The valence-band top and the gap of 10.96 eV are DD-RSH-CAM's by our DFT code for the crystal's own cell, whose atoms were relaxed likewise, but on a k-mesh and with its symmetry kept. That widened the gap by 0.13 eV. DD-RSH-CAM's share of exact exchange falls from 100% at short range to 42% at long range, which is the inverse of the crystal's electronic permittivity, and is half way between at 0.3 Å.", "At each structure's end our DFT code searched for a lower electronic state, with the net spin free. The atoms were held in that search, so it can miss a state that is lower only once they have moved. For the states that count it found none more than 0.03 eV lower.", "At a charge of 0 the defect was also relaxed from the structure and spin that it has in HSE06, which gave no clearly lower state that it holds tightly.", "With r²SCAN, VASP also relaxed the states that are stable or nearly so in a larger supercell, of 162 atoms whose images lie 13.8 Å apart, and corrected them likewise. That changed their energies by −0.05 eV at +1, −0.04 eV at 0 and −0.04 eV at −1. DD-RSH-CAM wasn't run in that cell, and its energies at those charges are given the same changes. Any other charge takes the change of the nearest one that was repeated.", "As the Fermi level rises through the gap, the defect's charge goes from +1 to 0, then −1. (+1/0) lies 2.99 eV above the valence-band top and 7.97 eV below the conduction-band bottom. (0/−1) lies 4.44 eV above the valence-band top and 6.52 eV below the conduction-band bottom.", "Counting from the valence-band top, the study from r²SCAN's energies, in HSE06's gap of 7.8 eV, has (+1/0) at 1.29 eV; (0/−1) at 2.16 eV. That puts (+1/0) 6.50 eV and (0/−1) 5.63 eV below HSE06's conduction-band bottom.", "At a charge of −1, it has 1 Si at 1.69 Å. At a charge of 0, with one unpaired electron and 89% of the atoms' spin on one O, it has 1 Si at 1.56 Å, and one Si atom has moved 0.7 Å towards it. At a charge of +1, it has 2 Si at 1.65 to 1.78 Å, and one O atom has moved 2.0 Å away from it, and two O have formed a bond of 1.44 Å.", "The defect's own relaxation in DD-RSH-CAM gained 0.31 eV at +1, 0.87 eV at 0 and 0.12 eV at −1.", "At a charge of 0 the defect can capture an electron from the conduction-band bottom, which frees 6.52 eV. The atoms then move, by 6.7 amu^½ Å in mass-weighted distance, and give 2.52 eV to phonons, so the emission peaks at 4.00 eV. Of that relaxation, 0.23 eV is the correction for the cell's size, mostly for the ions' polarisation beyond it. The motion and its forces are only those within the cell. By the forces that set off that motion, the phonons' mean energy is 75 meV. That makes the band 1.02 eV wide at half its height in the cold, and 1.08 eV at 300 K. The two states' parabolas cross 1.6 eV up, which is the classical barrier to capture without light. Any error in DD-RSH-CAM's gap passes into these energies. Stiff modes rule the phonons' mean energy, and far softer ones the atoms' motion, so that Huang–Rhys factor can't be trusted. This hybrid's light, as it's calculated here, wasn't checked against measurement.", "In our tests on oxides of Zn, Cd or main-group metals, DD-RSH-CAM's gap was usually wider than the measured one, in nine of them by 0.7 eV on average. So this gap may be too wide, and levels may lie nearer one edge or both than is given.", "The search can miss holes that are trapped on separate anions, and the hybrid was given a further start for them only where its notes say so, on one choice of atoms. So a state with several holes may lie lower than any here, by some tenths of an eV or more, which would move or add levels on the valence band's side."]}, "run_times": ["HSE06 single point, with a search for lower states, in our DFT code, 2 runs (72 to 73 atoms): 11 to 15 s each on one H200.", "HSE06 relaxation, with a search for lower states, in our DFT code (72 atoms): 12 s on one H200.", "HSE06 band edges of the host in our DFT code (9 atoms): 10 s on 16 vCPUs (AMD EPYC).", "HSE06 relaxation of the host's own cell in our DFT code (9 atoms): 19 s on 8 vCPUs (AMD EPYC).", "HSE06 band edges of the host in our DFT code (9 atoms): 29 s on 8 vCPUs (Intel Xeon).", "HSE06 relaxation, with a search for lower states, in our DFT code, 3 runs (73 atoms): 164 to 498 s each on 8 vCPUs (AMD EPYC).", "DD-RSH-CAM single point, with a search for lower states, in our DFT code, 2 runs (72 to 73 atoms): 13 to 16 s each on one H200.", "DD-RSH-CAM relaxation, with a search for lower states, in our DFT code, 2 runs (72 atoms): 18 to 19 s each on one H200.", "DD-RSH-CAM band edges of the host in our DFT code (9 atoms): 22 s on 16 vCPUs (AMD EPYC).", "DD-RSH-CAM relaxation of the host's own cell in our DFT code (9 atoms): 56 s on 8 vCPUs (AMD EPYC).", "DD-RSH-CAM band edges of the host in our DFT code (9 atoms): 30 s on 8 vCPUs (AMD EPYC).", "DD-RSH-CAM relaxation, with a search for lower states, in our DFT code, 3 runs (73 atoms): 254 to 1,191 s each on 8 vCPUs (AMD EPYC).", "HSE06 relaxation, with a search for lower states, in our DFT code, 2 runs (72 to 73 atoms): 16 to 22 s each on one H100.", "DD-RSH-CAM relaxation, with a search for lower states, in our DFT code (73 atoms): 45 s on one H100.", "HSE06 single point of a reference in our DFT code (2 atoms): 5 s on 8 vCPUs (AMD EPYC).", "r²SCAN single point, with a search for lower states, in our DFT code, 4 runs (72 to 73 atoms): 34 to 44 s each on 8 vCPUs (AMD EPYC).", "r²SCAN single point of a reference in our DFT code (2 atoms): 5 s on 8 vCPUs (AMD EPYC).", "G₀W₀ of the host in our DFT code (9 atoms): 6 s on 16 vCPUs (AMD EPYC).", "G₀W₀ of a doped supercell in our DFT code, 2 runs (73 atoms): 30 to 35 s each on 16 vCPUs (AMD EPYC)."]}